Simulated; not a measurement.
{"formula": "MgZn3Se4", "space_group": "I-42m", "property": "point defect", "of": {"defect": "Li on Zn's site", "site": ["Zn", "4d", 0, 0.5, 0.25]}, "method": {"name": "r²SCAN supercell at one k-point, searched from several starting structures in PBEsol, corrected for its size, and set against HSE06's band edges", "program": "VASP 6.6.1, with our DFT code for the band edges and the permittivity, and pydefect 0.10.1 for the correction", "known_error": "Twenty-four acceptors' levels were 0.26 eV from measured ones on average, and mostly too deep, and localised holes were up to 0.8 eV too deep; formation energies were 0.5 eV off for Schottky and Frenkel pairs, nearly all in halides, and a like calculation of neutral oxygen vacancies was 0.8 eV off."}, "notes": ["The remaining notes are on the crystal's structure and ground state.", "The gap in r²SCAN is typically 20 to 30% too narrow, by our tests."], "caution": "Some of these results are doubtful; see the notes after them.", "values": {"host_band_gap_eV": 2.68, "stable_charges": [0, -1], "further_charges_may_be_stable": true, "transition_levels": [{"charges": "0/-1", "above_valence_band_eV": 0.22, "below_conduction_band_eV": 2.45}], "formation_energy_with_fermi_level_at_valence_band_top_eV": {"+1": 1.47, "0": 1.16, "-1": 1.38}, "formation_energy_with_fermi_level_in_mid_gap_eV": 0.04, "growth_for_these_energies": {"favours_the_defect": "most", "chemical_potentials_from_elements_at_0_K_eV": {"Li": -2.13, "Zn": -1.67}, "in_equilibrium_with": ["the phases into which the crystal would decompose, in its place", "solid ZnSe from the Materials Project", "solid Li₂Se from the Materials Project", "solid MgSe₂ from the Materials Project"]}, "unpaired_electrons": {"0": 1, "-1": 0}}, "structure": {"cell": {"a": 5.739, "c": 11.464}, "sites": [["Mg", "2a", 0, 0, 0], ["Zn", "2b", 0, 0, 0.5], ["Zn", "4d", 0, 0.5, 0.25], ["Se", "8i", 0.2422, 0.2422, 0.3718]], "relaxed_in": "r²SCAN", "starting_structure": "a calculated one from the Alexandria database"}, "ground_state": {"method": "r²SCAN", "program": "our DFT code", "energy_above_hull_meV_per_atom": 11, "magnetic_order": "none"}, "notes_on_the_results": {"notes": ["Charges from +1 to −1 were calculated, in a supercell of 48 atoms whose images lie 10.7 Å apart. There, at one mean-value k-point, away from Γ, VASP relaxed nine defect structures with PBEsol, and then, with r²SCAN, the best at each charge that the defect held. A relaxation stops, often at its first step in the second functional, once it is predicted to gain under 4 meV more in the first or 8 meV in the second, and that gain is counted. One that runs out of steps may have up to 50 meV left. The size correction (after Kumagai and Oba) uses a static permittivity of 8.7. Of two sites it is on the one that is lowest at a charge of −1, by 0.06 eV in PBEsol. Its other charges were started only there, and on another site its levels may differ.", "Aligned by the mean electrostatic potential, HSE06's valence-band top lies 0.34 eV below r²SCAN's, and its conduction-band bottom 0.16 eV above r²SCAN's, whose gap is 2.18 eV with the supercell's settings. Unless it is said below, a deep level stays put while those edges move, so its depth changes by that edge's shift.", "At the level (0/−1) the hole is localised on a pair of Se that were 4.06 Å apart, though it is at the point of spreading. Its energy is taken from the orbital that it empties, in the distorted cell with that orbital filled, since r²SCAN would spread it out, and moves with the valence-band top from r²SCAN to HSE06. In our tests holes that spread this far over their neighbours came out 0.2 to 0.3 eV too deep in a cell of the usual size. So this acceptor may really be shallow. It isn't known whether the defect can turn positive, since no starting structure put a second hole into the first one's distortion.", "At a charge of −1, it has 4 Se at 2.50 Å, where Zn had 4 Se at 2.46 Å. At a charge of 0 the defect has the localised hole. It is shared by two Se, which close from 4.06 to 3.78 Å and hold 27% and 19% of its orbital.", "At a charge of +1 it or the atoms near it can rearrange, but the best such structure that was found misses being stable by 0.32 eV where it comes nearest: it has 4 Se at 2.36 to 2.56 Å, where Zn had 4 Se at 2.46 Å, and lies 0.6 Å off the site, and one Se atom has moved 1.0 Å off its site.", "These energies put the crystal 11 meV per atom above its competing phases of other formulas, which is within the functional's error, so it is taken as level with them, which narrows the chemical potentials' range or fixes them.", "The following capture's numbers are only for information, and aren't settled, since the carrier is loosely trapped, and in GaN such a one's emission came out 0.8 eV too low. At a charge of 0 the defect can capture an electron from the conduction-band bottom, which frees 2.45 eV. The atoms then move, by 3.9 amu^½ Å in mass-weighted distance, and give 0.56 eV to phonons, so the emission peaks at 1.89 eV. Of that relaxation, 0.12 eV is the correction for the cell's size, mostly for the ions' polarisation beyond it. The motion and its forces are only those within the cell. By the forces that set off that motion, the phonons' mean energy is 24 meV, and so the Huang–Rhys factor is 23. That makes the band 0.27 eV wide at half its height in the cold, and 0.42 eV at 300 K. The two states' parabolas cross 1.6 eV up, which is the classical barrier to capture without light. Any error in HSE06's gap passes into these energies.", "With the Fermi level less than 1.30 eV below the conduction-band bottom its energy is below zero, so it would form until it had pushed the Fermi level back.", "Only the nearest neighbours are listed, so longer bonds may be left out. HSE06 often makes so wide a gap too narrow, by a few tenths of an eV or, in the widest, by over 2 eV, so levels may lie further from one edge or both than is given, and one just inside the true gap may be missed. The edges' error also passes into the formation energies of charged states, and of those with a shallow or localised carrier."]}, "run_times": {"this_property": ["Our DFT code, r²SCAN single point (8 atoms, 75 k-points): 8 s on 4 vCPUs (Intel Xeon 6975P-C).", "Our DFT code, HSE06 single point with band energies (8 atoms, 75 k-points, bands at 1 k-point): 45 s on 16 vCPUs (Intel Xeon).", "Our DFT code, r²SCAN single point with band energies (8 atoms, 5×5×5 k-mesh, bands at 4 k-points): 6 s on 4 vCPUs (Intel Xeon 6975P-C).", "Our DFT code, r²SCAN DFPT Γ-point phonons, permittivity and Born charges with their ground state (8 atoms, 75 k-points, further k-points of its own for the field's response): 2.3 min on 4 vCPUs (Intel Xeon Platinum 8488C).", "pydefect, finite-size charge corrections, 11 runs: 2 s each on 4 vCPUs, summing to 22 s.", "Its runs, timed or not, include those on the perfect crystal, and any on an element, but not those behind its hull of competing phases."]}}